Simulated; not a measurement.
{"film": "amorphous Ga–Zn oxide (Ga:Zn = 1:2)", "defect": "none", "method": "Plane-wave PAW DFT in VASP 6.6.1, with the potentials In_d, Ga_d_GW, Zn, O and H, at 450 eV, in a periodic amorphous cell of about 72 metal atoms, made self-consistent at the one k-point (¼, ¼, ¼). Each run begins with a rough one in PBEsol, which in a charged cell gives a BRMIX warning, as it starts from neutral atoms. Every run is a single point at a structure that r²SCAN relaxed in our DFT code, in a cell that a learned potential had quenched. The O K edge is the absorption of X-rays by one O's 1s electron, in the dipole approximation, as the mean of three polarisations. The cell is made self-consistent, without spin, with a whole 1s electron or half of one taken from that O and from the cell, in the meta-GGA r²SCAN or LAK. With that density held, the empty levels are found at four special k-points. A line's energy is its level, plus the cost in total energy of the whole hole in the same functional, plus one constant for each method, which puts crystalline ZnO's highest peak at 537.6 eV, the median of seven published spectra, which span 1.1 eV. Lines are Gaussians, 1 eV wide at half height, and there are no vibrations or excitations of a second electron. Everything is for 528 to 548 eV. The edge is where the cross-section first reaches 0.25 Mb, the mean energy is weighted by it, and a peak is a maximum that stands out by 3% of the highest. An initial-state shift is the depth of r²SCAN's 1s level with no hole, less the mean in the perfect cell. The O were drawn at random. In, Ga and Zn count as bonded to O within 2.65, 2.35 and 2.5 Å, and to H within 2.45, 2.2 and 2.25, and H to O within 1.3.", "film's_making": "The film is modelled by 7 cubic, periodic and stoichiometric cells of 156 atoms, with no surface and no hydrogen of their own. A learned potential cooled each from a melt, at 30 K/ps from 1,900 to 700 K, at no pressure. Most compositions were cooled more slowly, but those like this one then tend to crystallise. 1 more of this film's cells was dropped for beginning to crystallise. r²SCAN relaxed the cells to zero pressure, though a cube keeps a shear stress of about 1 GPa, and aged them: it put a vacancy (neutral, and +2) or a proton at each O, or a hydride beside each metal atom, relaxed, undid that and relaxed again, and kept any form that was over 0.04 eV lower with no O–O or metal–metal bond. A wider search can still find lower ones. A sputtered or ALD film isn't made so, and its structure may differ.", "known_errors": "At three sites in r²SCAN with a whole hole, a 3×3×3 mesh in place of the four k-points changed the cross-section by 1% on average, and moved the edge and peaks by at most 0.1 eV, though a faint peak can come or go. No larger cell was tried, and no second code has repeated a spectrum.", "lab_check": "Six measured peaks of crystalline β-Ga₂O₃, In₂O₃ and Mg(OH)₂ were compared with our nearest ones. On the scale that we had fixed beforehand, from the highest peaks of ZnO and MgO, r²SCAN's with a whole hole were 1.0 eV off on average, or 30% of the peaks' spacing, which misses our bar of 15%. That matched different peaks of MgO, so after seeing the spectra we set the scale here on ZnO alone. On it the miss is 0.5 eV (15%) with a whole hole in either functional, which is no fresh test. Half a hole does as well on the oxides, but gives no separate first peak in the hydroxide. The heights weren't checked, and we found no measured spectrum of a film like these or of a defect.", "series": "O K edges: perfect cells of amorphous Ga–Zn oxide (Ga:Zn = 1:2)", "cell": {"name": "cell 7", "atoms": "Ga24 Zn48 O84", "side_Å": 12.62, "film's_density_g/cm³": 5.14}, "atoms": [{"O": "atom 145", "neighbours_(and_how_many_O_each_metal_has)": "Ga at 1.87 Å (4 O), Ga at 1.89 Å (4 O), Zn at 2.08 Å (4 O), Zn at 2.10 Å (4 O)", "initial-state_shift_in_r²SCAN_eV": 0.72, "cross-section_in_Mb_at_every_0.5_eV_from_528_eV": {"r²SCAN, whole hole": "0.00 0.00 0.00 0.00 0.00 0.00 0.00 0.00 0.02 0.07 0.20 0.45 0.72 0.93 1.13 1.20 1.13 1.17 1.25 1.17 1.02 0.94 0.89 0.78 0.61 0.47 0.40 0.36 0.35 0.32 0.28 0.28 0.30 0.32 0.34 0.34 0.31 0.30 0.33 0.35 0.34"}, "peaks_in_eV_(and_Mb)": {"r²SCAN, whole hole": "535.4 (1.20), 537.0 (1.25), 545.3 (0.35)", "r²SCAN, half a hole": "537.0 (1.44), 539.0 (1.32), 544.8 (0.44), 547.0 (0.41)", "LAK, whole hole": "535.4 (1.17), 536.8 (1.21), 545.2 (0.34)"}, "edge_eV": {"r²SCAN, whole hole": 533.12, "r²SCAN, half a hole": 533.1, "LAK, whole hole": 533.0}, "mean_energy_eV": {"r²SCAN, whole hole": 538.7, "r²SCAN, half a hole": 539.19, "LAK, whole hole": 538.66}}, {"O": "atom 96", "neighbours_(and_how_many_O_each_metal_has)": "Zn at 1.91 Å (4 O), Zn at 1.94 Å (4 O), Zn at 1.96 Å (4 O), Ga at 2.05 Å (4 O)", "initial-state_shift_in_r²SCAN_eV": 0.3, "cross-section_in_Mb_at_every_0.5_eV_from_528_eV": {"r²SCAN, whole hole": "0.00 0.00 0.00 0.00 0.00 0.00 0.00 0.02 0.08 0.19 0.39 0.71 0.99 1.13 1.17 1.10 0.99 0.95 0.92 0.86 0.83 0.77 0.66 0.59 0.52 0.43 0.39 0.37 0.38 0.40 0.42 0.41 0.39 0.37 0.37 0.37 0.37 0.34 0.35 0.35 0.32"}, "peaks_in_eV_(and_Mb)": {"r²SCAN, whole hole": "534.9 (1.17), 543.1 (0.42)", "r²SCAN, half a hole": "535.1 (1.14), 537.3 (1.14), 542.8 (0.53)", "LAK, whole hole": "534.7 (1.12), 543.0 (0.40)"}, "edge_eV": {"r²SCAN, whole hole": 532.68, "r²SCAN, half a hole": 532.62, "LAK, whole hole": 532.5}, "mean_energy_eV": {"r²SCAN, whole hole": 538.67, "r²SCAN, half a hole": 538.99, "LAK, whole hole": 538.59}}, {"O": "atom 115", "neighbours_(and_how_many_O_each_metal_has)": "Zn at 1.91 Å (4 O), Zn at 1.93 Å (4 O), Zn at 2.02 Å (4 O), Zn at 2.03 Å (4 O)", "initial-state_shift_in_r²SCAN_eV": -0.43, "cross-section_in_Mb_at_every_0.5_eV_from_528_eV": {"r²SCAN, whole hole": "0.00 0.00 0.00 0.00 0.00 0.00 0.02 0.07 0.16 0.30 0.48 0.65 0.68 0.70 0.80 0.98 1.21 1.27 1.19 1.05 0.90 0.73 0.60 0.53 0.51 0.52 0.50 0.49 0.46 0.40 0.34 0.32 0.32 0.34 0.35 0.32 0.31 0.35 0.38 0.36 0.34"}, "peaks_in_eV_(and_Mb)": {"r²SCAN, whole hole": "536.4 (1.28)", "r²SCAN, half a hole": "536.8 (1.45), 544.4 (0.45), 546.6 (0.42)", "LAK, whole hole": "536.2 (1.23), 544.8 (0.34)"}, "edge_eV": {"r²SCAN, whole hole": 532.34, "r²SCAN, half a hole": 532.22, "LAK, whole hole": 532.27}, "mean_energy_eV": {"r²SCAN, whole hole": 538.68, "r²SCAN, half a hole": 539.01, "LAK, whole hole": 538.62}}, {"O": "atom 146", "neighbours_(and_how_many_O_each_metal_has)": "Ga at 1.92 Å (4 O), Zn at 1.99 Å (4 O), Zn at 2.00 Å (4 O), Zn at 2.01 Å (4 O)", "initial-state_shift_in_r²SCAN_eV": 0.17, "cross-section_in_Mb_at_every_0.5_eV_from_528_eV": {"r²SCAN, whole hole": "0.00 0.00 0.00 0.00 0.00 0.00 0.01 0.03 0.10 0.25 0.47 0.72 0.98 1.09 1.03 0.89 0.78 0.79 0.86 0.86 0.84 0.86 0.77 0.62 0.60 0.70 0.69 0.54 0.45 0.41 0.36 0.36 0.37 0.36 0.34 0.35 0.38 0.39 0.37 0.36 0.37"}, "peaks_in_eV_(and_Mb)": {"r²SCAN, whole hole": "534.5 (1.09), 537.2 (0.88), 540.7 (0.72)", "r²SCAN, half a hole": "534.9 (1.09), 537.0 (0.96), 538.7 (0.99), 540.3 (0.95), 546.1 (0.46)", "LAK, whole hole": "534.4 (1.05), 537.1 (0.83), 540.7 (0.69), 546.3 (0.39)"}, "edge_eV": {"r²SCAN, whole hole": 532.5, "r²SCAN, half a hole": 532.38, "LAK, whole hole": 532.4}, "mean_energy_eV": {"r²SCAN, whole hole": 538.85, "r²SCAN, half a hole": 539.19, "LAK, whole hole": 538.8}}, {"O": "atom 76", "neighbours_(and_how_many_O_each_metal_has)": "Ga at 1.87 Å (4 O), Zn at 2.00 Å (4 O), Zn at 2.05 Å (4 O), Zn at 2.13 Å (4 O)", "initial-state_shift_in_r²SCAN_eV": -0.07, "cross-section_in_Mb_at_every_0.5_eV_from_528_eV": {"r²SCAN, whole hole": "0.00 0.00 0.00 0.00 0.00 0.00 0.02 0.08 0.19 0.35 0.56 0.84 0.95 1.04 1.16 1.14 0.99 0.83 0.74 0.80 0.85 0.68 0.51 0.46 0.45 0.44 0.43 0.41 0.41 0.41 0.41 0.41 0.44 0.47 0.46 0.45 0.46 0.46 0.43 0.38 0.36"}, "peaks_in_eV_(and_Mb)": {"r²SCAN, whole hole": "535.2 (1.17), 537.9 (0.85), 544.5 (0.47)", "r²SCAN, half a hole": "535.1 (1.24), 537.7 (1.20), 544.2 (0.56)", "LAK, whole hole": "535.2 (1.13), 537.8 (0.82), 544.4 (0.46)"}, "edge_eV": {"r²SCAN, whole hole": 532.2, "r²SCAN, half a hole": 532.24, "LAK, whole hole": 532.06}, "mean_energy_eV": {"r²SCAN, whole hole": 538.77, "r²SCAN, half a hole": 539.05, "LAK, whole hole": 538.73}}, {"O": "atom 73", "neighbours_(and_how_many_O_each_metal_has)": "Ga at 1.88 Å (4 O), Zn at 1.97 Å (4 O), Zn at 2.02 Å (4 O), Zn at 2.42 Å (5 O)", "initial-state_shift_in_r²SCAN_eV": -0.19, "cross-section_in_Mb_at_every_0.5_eV_from_528_eV": {"r²SCAN, whole hole": "0.00 0.00 0.00 0.00 0.00 0.00 0.03 0.11 0.28 0.54 0.90 1.03 1.01 0.97 0.88 0.80 0.79 0.83 0.76 0.66 0.55 0.48 0.44 0.50 0.62 0.67 0.61 0.52 0.44 0.41 0.44 0.44 0.38 0.37 0.38 0.35 0.30 0.29 0.32 0.35 0.39"}, "peaks_in_eV_(and_Mb)": {"r²SCAN, whole hole": "533.5 (1.03), 536.4 (0.83), 540.5 (0.67), 543.2 (0.45)", "r²SCAN, half a hole": "534.3 (1.01), 536.5 (1.06), 540.5 (0.77), 542.8 (0.59)", "LAK, whole hole": "533.8 (0.99), 536.4 (0.81), 540.4 (0.63)"}, "edge_eV": {"r²SCAN, whole hole": 531.93, "r²SCAN, half a hole": 531.93, "LAK, whole hole": 531.8}, "mean_energy_eV": {"r²SCAN, whole hole": 538.46, "r²SCAN, half a hole": 538.73, "LAK, whole hole": 538.38}}, {"O": "atom 137", "neighbours_(and_how_many_O_each_metal_has)": "Zn at 1.92 Å (3 O), Zn at 1.98 Å (4 O), Zn at 1.99 Å (4 O), Zn at 2.04 Å (4 O)", "initial-state_shift_in_r²SCAN_eV": 0.44, "cross-section_in_Mb_at_every_0.5_eV_from_528_eV": {"r²SCAN, whole hole": "0.00 0.00 0.00 0.00 0.00 0.00 0.00 0.03 0.11 0.35 0.76 1.11 1.24 1.29 1.19 1.00 0.81 0.60 0.52 0.52 0.53 0.55 0.52 0.42 0.39 0.42 0.45 0.52 0.57 0.56 0.54 0.54 0.54 0.51 0.48 0.46 0.45 0.42 0.39 0.42 0.43"}, "peaks_in_eV_(and_Mb)": {"r²SCAN, whole hole": "534.5 (1.29), 538.5 (0.55), 542.2 (0.57)", "r²SCAN, half a hole": "535.1 (1.44), 543.5 (0.66)", "LAK, whole hole": "534.2 (1.25), 538.4 (0.53), 542.2 (0.55)"}, "edge_eV": {"r²SCAN, whole hole": 532.33, "r²SCAN, half a hole": 532.2, "LAK, whole hole": 532.19}, "mean_energy_eV": {"r²SCAN, whole hole": 538.87, "r²SCAN, half a hole": 539.12, "LAK, whole hole": 538.81}}, {"O": "atom 150", "neighbours_(and_how_many_O_each_metal_has)": "Ga at 1.89 Å (4 O), Ga at 1.90 Å (4 O), Zn at 2.07 Å (4 O)", "initial-state_shift_in_r²SCAN_eV": 0.26, "cross-section_in_Mb_at_every_0.5_eV_from_528_eV": {"r²SCAN, whole hole": "0.00 0.00 0.00 0.00 0.00 0.00 0.01 0.03 0.10 0.25 0.52 0.89 1.13 1.13 1.05 0.99 0.98 0.99 1.02 0.97 0.85 0.68 0.59 0.60 0.55 0.46 0.40 0.36 0.32 0.29 0.29 0.28 0.26 0.25 0.27 0.33 0.40 0.44 0.44 0.43 0.40"}, "peaks_in_eV_(and_Mb)": {"r²SCAN, whole hole": "534.2 (1.15), 537.0 (1.02), 546.7 (0.44)", "r²SCAN, half a hole": "535.5 (1.11), 537.4 (1.37), 539.4 (0.85), 546.8 (0.50)", "LAK, whole hole": "534.2 (1.11), 536.8 (1.00), 539.5 (0.58), 546.8 (0.44)"}, "edge_eV": {"r²SCAN, whole hole": 532.49, "r²SCAN, half a hole": 532.42, "LAK, whole hole": 532.46}, "mean_energy_eV": {"r²SCAN, whole hole": 538.47, "r²SCAN, half a hole": 538.81, "LAK, whole hole": 538.46}}], "mean_spectrum_of_those_atoms": {"cross-section_in_Mb_at_every_0.5_eV_from_528_eV": {"r²SCAN, whole hole": "0.00 0.00 0.00 0.00 0.00 0.00 0.01 0.05 0.13 0.29 0.54 0.80 0.96 1.04 1.05 1.01 0.96 0.93 0.91 0.86 0.79 0.71 0.62 0.56 0.53 0.51 0.48 0.45 0.42 0.40 0.38 0.38 0.38 0.37 0.37 0.37 0.37 0.37 0.38 0.37 0.37", "r²SCAN, half a hole": "0.00 0.00 0.00 0.00 0.00 0.01 0.04 0.08 0.17 0.30 0.48 0.64 0.79 0.95 1.06 1.06 1.04 1.07 1.12 1.10 0.99 0.89 0.84 0.80 0.73 0.68 0.63 0.58 0.53 0.51 0.49 0.47 0.46 0.46 0.45 0.44 0.44 0.44 0.43 0.42 0.41", "LAK, whole hole": "0.00 0.00 0.00 0.00 0.00 0.00 0.02 0.06 0.16 0.34 0.59 0.81 0.94 1.00 1.00 0.97 0.92 0.90 0.87 0.81 0.74 0.67 0.59 0.55 0.52 0.49 0.46 0.43 0.41 0.39 0.37 0.37 0.36 0.36 0.36 0.36 0.37 0.37 0.37 0.37 0.36"}, "peaks_in_eV_(and_Mb)": {"r²SCAN, whole hole": "534.9 (1.05)", "r²SCAN, half a hole": "537.1 (1.12)", "LAK, whole hole": "534.8 (1.01)"}, "edge_eV": {"r²SCAN, whole hole": 532.4, "r²SCAN, half a hole": 532.34, "LAK, whole hole": 532.28}, "mean_energy_eV": {"r²SCAN, whole hole": 538.69, "r²SCAN, half a hole": 539.01, "LAK, whole hole": 538.63}}, "run_times": ["r²SCAN ground state, with core levels and field gradients, in VASP (156 atoms): 470 s on 16 vCPUs (AMD EPYC).", "r²SCAN single point with a core hole, and its absorption at that density, in VASP, 8 runs (156 atoms): 785 to 2,443 s each on 16 vCPUs (AMD EPYC).", "r²SCAN single point with half a core hole, and its absorption at that density, in VASP, 8 runs (156 atoms): 1,036 to 2,041 s each on 16 vCPUs (AMD EPYC, Intel Xeon).", "LAK single point with a core hole, and its absorption at that density, in VASP, 8 runs (156 atoms): 1,053 to 1,825 s each on 16 vCPUs (AMD EPYC, Intel Xeon).", "LAK ground state, with core levels and field gradients, in VASP (156 atoms): 529 s on 16 vCPUs (AMD EPYC)."]}